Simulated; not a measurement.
{"material": "amorphous Si₄₃Te₃₂S₂₅", "family": "selector and phase-change alloys", "design": {"base": "Si", "second": "S", "second_percent": 25, "third": "Te", "third_percent": 32, "fourth": null, "fourth_percent": 0}, "nominal_atomic_percent": {"S": 25.0, "Si": 43.0, "Te": 32.0}, "method": "A learned potential (a NEP) cooled 6 melts of about 100 atoms (starting temperature 1200 K) at 0.7 K/ps, under 0.3 GPa, and another, PET-MAD, annealed them. r²SCAN+rVV10 then relaxed each glass's atoms and volume at 0 K. The melts were cooled under a load, which was chosen to bring six trial glasses near their measured densities. So fast a quench leaves more disorder than a real glass has, and the composition may really crystallise or unmix. VASP then calculated the cells in r²SCAN+rVV10 at one k-point, without spin. A cell counts as relaxed if no force is over 0.15 eV/Å. A learned potential proposes how the ions follow a strain or a field, and directions in which it slides are pinned. That can leave one cell's modulus a fifth too high. The moduli are Voigt's averages, an upper bound. Neighbours are counted within 0.4 Å of the sum of their covalent radii but not across four-membered rings, and their means are over the atoms. The mean bond length averages each kind of bond's median. The formation energy is from the elements' crystals and molecules, whose runs had their own cutoff and k-meshes, with no correction. The electrons' responses are plain r²SCAN's. The spectrum is of independent electrons on a finer mesh, with the empty bands raised by HSE06's shift. Tauc's line is fitted where α is 100,000 to 400,000 per cm. The index is at 1550 nm, from that spectrum alone. The index leaves out the defects' absorption, below the Tauc gap or under 0.25 eV in r²SCAN. A nearly gapless cell's index can be a fifth from the others'.", "check_against_measurements": {"summary": "Against measurements on chalcogenide films and glasses, this method's mean error, and its root-mean-square error in a change, were: density 3% low and 4% (32 cases, and 1 with no value); Young's modulus 14% low and 20% (32 cases); index 7% high and 11% (18 cases); dielectric constant κ 4% high and 24% (8 cases, and 2 with no value); Tauc gap 22% low and 29% (27 cases). Over amorphous materials of all sorts, they were 1% high and 2% for 50 bond lengths, and 1% high and 13% for 53 coordination numbers. Between like materials the Tauc gap did no better than predicting no change. There were too few cases to judge dielectric constant κ. No formation energy or thermal conductivity was compared.", "properties": {"density": {"bar": "met", "least_change_taken_as_resolved": "10%"}, "Young's modulus": {"bar": "missed, with an error in a change of 20%, against a bar of 13% and 44% for predicting no change", "least_change_taken_as_resolved": "22%"}, "refractive index": {"bar": "missed, with an error in a change of 11%, against a bar of 3.5% and 22% for predicting no change", "least_change_taken_as_resolved": "13%"}, "mean bond length": {"bar": "missed, with an error in a change of 2.7% among films, against a bar of 2% and 22% for predicting no change", "least_change_taken_as_resolved": "4%"}, "mean coordination number": {"bar": "missed, with an error in a change of 13% (15% among films), against a bar of 10% and 69% for predicting no change", "least_change_taken_as_resolved": "17%"}}, "failed": {"Tauc gap, between like materials": "an error in a change of 29%, against a bar of 9% and 24% for predicting no change"}}, "remarks": ["Tauc's line is fitted to the cells' mean r²SCAN spectrum of independent electrons, raised by that much, where α is 100,000 to 400,000 cm⁻¹."], "density_g_per_cm3": {"mean": 3.294, "standard_error": 0.024, "cells": 6}, "youngs_modulus_gpa": {"mean": 24.289, "standard_error": 1.058, "cells": 5}, "refractive_index": {"mean": 2.571, "standard_error": 0.035, "cells": 4}, "static_dielectric_constant": {"mean": 8.629, "standard_error": 0.465, "cells": 4}, "tauc_gap_ev": {"mean": 1.678, "standard_error": 0.076, "cells": 4}, "mean_coordination": {"mean": 2.857, "standard_error": 0.006, "cells": 6}, "mean_bond_length_angstrom": {"mean": 2.364, "standard_error": 0.002, "cells": 6}, "formation_energy_ev_per_atom": {"mean": -0.187, "standard_error": 0.005, "cells": 6}, "reuss_lower_bound_on_youngs_modulus_gpa": 21.402, "neighbours": {"S": {"Si": {"number": 2.0, "median_distance_angstrom": 2.152}}, "Si": {"S": {"number": 1.163, "median_distance_angstrom": 2.152}, "Si": {"number": 1.395, "median_distance_angstrom": 2.363}, "Te": {"number": 1.426, "median_distance_angstrom": 2.528}}, "Te": {"Si": {"number": 1.917, "median_distance_angstrom": 2.528}, "Te": {"number": 0.094, "median_distance_angstrom": 2.76}}}, "spectrum": {"note": "Near and below the gap it includes the defect states that so fast a quench leaves.", "photon_energy_ev": [0.7, 1.2, 1.7, 2.2, 2.7, 3.2, 3.7, 4.2, 4.7], "epsilon_2": [0.001, 0.111, 0.76, 1.451, 2.947, 4.709, 6.026, 7.357, 8.285]}, "notes_on_the_results": {"remarks": ["Cell 1 gave no elastic constants. They came out unstable, which this method's noise can cause.", "HSE06's highest filled and lowest empty levels at Γ, which may be a defect's, lie 1.31, 1.24, 1.29, 0.96 eV apart in the cells. It puts the six levels on each side of the gap 0.47 eV further apart, on average, than r²SCAN does.", "The cells' own indices are 2.645, 2.564, 2.597, 2.475, and those cells' mean density is 3.316 g/cm³."]}, "run_times": ["melt and quench on a learned NEP in LAMMPS, and an anneal on PET-MAD-S 1.6, 6 runs (100 atoms): 1,128 to 1,190 s each on 4 vCPUs (AMD EPYC).", "r²SCAN+rVV10 relaxation in VASP, 6 runs (100 atoms): 610 to 2,822 s each on 16 vCPUs (AMD EPYC, Intel Xeon).", "r²SCAN response to a field in VASP, 4 runs (100 atoms): 1,530 to 2,798 s each on 16 vCPUs (AMD EPYC, Intel Xeon).", "r²SCAN+rVV10 force constants in VASP, 4 runs (100 atoms): 706 to 1,158 s each on 16 vCPUs (AMD EPYC, Intel Xeon).", "r²SCAN+rVV10 elastic constants in VASP, with no result: 1,717 s on 16 vCPUs (AMD EPYC).", "HSE06 levels in VASP, 4 runs (100 atoms): 115 to 168 s each on 16 vCPUs (AMD EPYC).", "r²SCAN optical spectrum in VASP, 4 runs (100 atoms): 354 to 994 s each on 16 vCPUs (AMD EPYC, Intel Xeon).", "r²SCAN+rVV10 elastic constants in VASP, 5 runs (100 atoms): 1,008 to 4,861 s each on 16 vCPUs (AMD EPYC, Intel Xeon)."]}